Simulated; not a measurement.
{"formula": "AgTaWO6", "space_group": "R3", "property": "lattice thermal conductivity", "of": {"temperature_K": 300}, "method": {"name": "the phonons' Boltzmann equation with three-phonon, four-phonon and isotope scattering, and wave-like tunnelling between branches, on forces from r²SCAN", "program": "The DFT code, phono3py 4.13 and FourPhonon 1.3, with our own scripts for the force constants", "known_error": "In our test of r²SCAN near 300 K on 44 crystals that are bonded in three dimensions, it lay typically 13% above single crystals' measured values and 50% above polycrystals', and one in ten was off by a factor of 2."}, "notes": ["The crystal is taken as perfectly ordered, and any mixing of its elements on one kind of site, as in a solid solution, would usually lower the conductivity, and greatly if their masses differ widely.", "The conductivity is a mean over directions, for the perfect lattice as it is at 0 K, whether or not that survives to this temperature.", "The force constants were fitted to the forces in 158 randomly displaced supercells, with Born charges found by perturbation theory with r²SCAN.", "The strongest bonds set the cubic forces' share, which says little of a loosely held atom.", "The carriers' medians are weighted by the heat that each mode carries, and that of the free path needn't be the product of the other two. These medians follow whichever modes still carry the heat, so more scattering can raise them.", "Branches are counted from the lowest at each wavevector.", "The phonons' mesh has 729 wavevectors, and a listed mode's share of the heat is that of all its equivalent wavevectors together. The modes nearest Γ also stand for the longer waves that the mesh misses, so their shares, and those of the lowest frequencies, depend on the mesh.", "Tunnelling between branches is in the conductivity, and is left out of the shares of the heat and of the medians.", "An element's sites are numbered in the order in which the structure lists them.", "Wavevectors q are in the reciprocal axes of the conventional cell.", "The values leave out spin–orbit coupling.", "The remaining notes are on the crystal's structure and ground state.", "r²SCAN puts Cu's and Ag's filled d levels too high, so such a compound's gap is typically 0.8 to 1.5 eV too narrow, and can close.", "With spin–orbit coupling a gap in r²SCAN is usually too narrow, so it needn't be nearer the real one than the gap without."], "structure": {"cell": {"a": 5.444, "c": 13.562}, "sites": [["Ag", "3a", 0, 0, 0], ["Ta", "3a", 0, 0, 0.2574], ["W", "3a", 0, 0, 0.7561], ["O", "9b", 0.0035, 0.462, 0.4923], ["O", "9b", 0.1174, 0.777, 0.329]], "relaxed_in": "r²SCAN", "starting_structure": "a calculated one, made by putting other elements into a structure from the Materials Project or the Crystallography Open Database and relaxing it with the learned potential PET-OMat"}, "values": {"conductivity_W_per_m_K": 4.6, "conductivity_by_axis_W_per_m_K": {"a": 4.6, "b": 4.6, "c": 4.6}, "isotopically_pure_conductivity_W_per_m_K": 4.6, "conductivity_in_100_nm_grains_W_per_m_K": 4.1, "frequency_below_which_heat_is_carried_in_100_nm_grains_cm-1": {"50%": 111, "90%": 329}, "percent_of_heat_by_the_lowest_three_branches_in_100_nm_grains": 32, "lattice_thermal_diffusivity_mm2_per_s": 1.8, "isochoric_heat_capacity_MJ_per_m3_K": 2.51, "heat_carriers": {"median_free_path_nm": 5.7, "median_speed_km_per_s": 2.7, "median_lifetime_ps": 2.4, "percent_of_heat_capacity_that_carries_half_the_heat": 6.4}, "frequency_below_which_heat_is_carried_cm-1": {"50%": 103, "90%": 323}, "percent_of_heat_by_frequency_cm-1": {"0 to 50": 25, "50 to 100": 23, "100 to 150": 24, "150 to 200": 6, "200 to 250": 4, "250 to 300": 6, "300 to 350": 6, "350 to 400": 4, "over 400": 3}, "percent_of_heat_by_branch": {"1": 13, "2": 15, "3": 10, "4": 6, "5": 13, "6": 9, "7 to 27": 34}, "modes_that_carry_the_most_heat": [{"branch": 3, "at": "q = (1/9, 0, 0)", "equivalent_wavevectors": 6, "frequency_cm-1": 43, "speed_km_per_s": 5.6, "lifetime_ps": 10, "percent_of_heat": 3.9}, {"branch": 2, "at": "q = (1/9, 0, 0)", "equivalent_wavevectors": 6, "frequency_cm-1": 26, "speed_km_per_s": 3.5, "lifetime_ps": 16, "percent_of_heat": 2.5}, {"branch": 3, "at": "q = (0, 0, 1/3)", "equivalent_wavevectors": 2, "frequency_cm-1": 46, "speed_km_per_s": 5.3, "lifetime_ps": 18, "percent_of_heat": 2.4}, {"branch": 1, "at": "q = (1/9, 0, 0)", "equivalent_wavevectors": 6, "frequency_cm-1": 20, "speed_km_per_s": 3.1, "lifetime_ps": 17, "percent_of_heat": 2.1}, {"branch": 2, "at": "q = (1/9, 0, 1/3)", "equivalent_wavevectors": 6, "frequency_cm-1": 32, "speed_km_per_s": 2.7, "lifetime_ps": 22, "percent_of_heat": 1.9}, {"branch": 2, "at": "q = (0, 1/9, 1/3)", "equivalent_wavevectors": 6, "frequency_cm-1": 30, "speed_km_per_s": 2.4, "lifetime_ps": 25, "percent_of_heat": 1.6}, {"branch": 1, "at": "q = (0, 1/9, 1/3)", "equivalent_wavevectors": 6, "frequency_cm-1": 29, "speed_km_per_s": 2.4, "lifetime_ps": 19, "percent_of_heat": 1.3}, {"branch": 3, "at": "q = (1/9, 0, 1/3)", "equivalent_wavevectors": 6, "frequency_cm-1": 60, "speed_km_per_s": 4.6, "lifetime_ps": 4.9, "percent_of_heat": 1.2}], "heat_capacity_weighted_anharmonic_linewidth_percent_of_frequency": 3.0, "cubic_forces_at_classical_thermal_displacements_percent_of_harmonic": 15, "four_phonon_percent_of_heat_carrying_phonons_scattering": 10, "tunnelling_percent_of_conductivity": 11}, "ground_state": {"method": "r²SCAN", "program": "dft", "energy_above_hull_meV_per_atom": 26, "magnetic_order": "none"}, "notes_on_the_results": {"notes": ["The conductivity would be 11% higher without four-phonon scattering, and 2% lower in the relaxation-time approximation.", "Our own correction for the longest sound waves, which phono3py's mesh samples poorly, gives 7% of the conductivity.", "The grains' walls are taken to scatter every phonon. The conductivity in grains includes 0.52 W/(m K) of tunnelling, which was calculated again with the walls' scattering added to the modes' widths.", "Tunnelling isn't calculated again for the mean values without four-phonon scattering and with one isotope of each element, but is held at 0.52 W/(m K).", "By the fitted force constants, the lowest optical mode at Γ is 69 cm⁻¹, with 86% of its kinetic energy on O (53% on O1 and 34% on O2); and the lowest mode of the waves that double the cell, at q = (0, 1/2, 1), is 59 cm⁻¹, with 44% of its kinetic energy on Ta, 39% on W and 13% on O. A mode can be low because its atoms are heavy, so these shares needn't show which atom is held most loosely.", "A separate calculation of its harmonic spectrum, by frozen waves, found no imaginary mode at its own wavevectors."]}, "run_times": {"this_property": ["Drawing of randomly displaced supercells: 2 s on 4 vCPUs (AMD EPYC).", "r²SCAN single point, 160 runs: from 11 s (27 atoms, 9 k-points) to 28 s (45 atoms, 9 k-points) on 4 vCPUs (AMD EPYC), summing to 52 min.", "r²SCAN single point, 2 runs (45 atoms, 12 k-points): 12 s each on 16 vCPUs (AMD EPYC).", "r²SCAN DFPT permittivity and Born charges with their ground state (9 atoms, 5×5×5 k-mesh, further k-points of its own for the field's response): 19 s on 16 vCPUs (AMD EPYC).", "phono3py and FourPhonon, phonon Boltzmann transport with three-phonon scattering and randomly sampled four-phonon processes, after a fit of force constants to given forces (9 atoms, 729 three-phonon q-points): 4.2 min on 16 vCPUs (AMD EPYC).", "Together these used 4.8 vCPU-hours."]}}